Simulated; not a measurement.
{"formula": "C16H8N2", "space_group": "P-1", "property": "relaxed structure and formation energy", "method": {"name": "r²SCAN+rVV10", "program": "dft", "known_error": "On molecular and organic crystals with hydrogen in our tests, none with a Hubbard U, it put 14 formation energies 0.1 eV per atom below their measured enthalpies, and made volumes 5% too small, on average. Its competing phases and elements may have used any of our builds. Put on one zero, their energies agreed within 0.13 meV per atom in nine of ten, but about one magnetic run in fifty ended in another state."}, "notes": ["The hull is built from a list of measured and predicted phases of these elements, in the same method. Most of those were relaxed by a learned potential and then loosely by DFT, which in a few left the potential's cell as it was.", "The formation energy leaves out zero-point energy, which matters with so much hydrogen.", "The cohesive energy is relative to free atoms, and not to free molecules.", "An organic compound can lie far above the hull and still keep, since its bonds change only over high barriers.", "A label such as C1 counts that element's sites, in the structure's order.", "The formation energy is relative to graphite, H₂ molecules and N₂ molecules.", "Our list of phases has no other structure of this formula, so none was compared."], "caution": "Some of these results are doubtful; see the notes after them.", "structure": {"cell": {"a": 3.739, "b": 8.262, "c": 9.004, "alpha": 72.6, "beta": 78.53, "gamma": 88.38}, "sites": [["C", "2i", 0.0111, 0.2671, 0.4085], ["C", "2i", 0.0473, 0.8461, 0.6758], ["C", "2i", 0.0934, 0.1907, 0.1653], ["C", "2i", 0.2082, 0.4158, 0.3318], ["C", "2i", 0.2969, 0.344, 0.0816], ["C", "2i", 0.3547, 0.4595, 0.1667], ["C", "2i", 0.3812, 0.2747, 0.8328], ["C", "2i", 0.4434, 0.3878, 0.9172], ["H", "2i", 0.0483, 0.1022, 0.1025], ["H", "2i", 0.1001, 0.7655, 0.4652], ["H", "2i", 0.2063, 0.963, 0.6151], ["H", "2i", 0.2574, 0.502, 0.3963], ["N", "2i", 0.327, 0.1835, 0.7632]], "relaxed_in": "r²SCAN+rVV10", "before_relaxation": {"source": "a measured one from the Crystallography Open Database", "space_group": "P-1", "cell": {"a": 3.798, "b": 8.391, "c": 9.099, "alpha": 72.19, "beta": 78.47, "gamma": 89.76}, "sites": [["C", "2i", 0.0022, 0.2652, 0.4066], ["C", "2i", 0.0587, 0.846, 0.6772], ["C", "2i", 0.0829, 0.192, 0.1649], ["C", "2i", 0.2029, 0.413, 0.3304], ["C", "2i", 0.2921, 0.3455, 0.0812], ["C", "2i", 0.3531, 0.4582, 0.1654], ["C", "2i", 0.3757, 0.2776, 0.8332], ["C", "2i", 0.4405, 0.3903, 0.9182], ["H", "2i", 0.0419, 0.1158, 0.1106], ["H", "2i", 0.0971, 0.7633, 0.4835], ["H", "2i", 0.1995, 0.9481, 0.6229], ["H", "2i", 0.2427, 0.4862, 0.3879], ["N", "2i", 0.3213, 0.1892, 0.7651]]}}, "values": {"formation_energy_eV_per_atom": 0.111, "energy_above_hull_meV_per_atom": 248, "cohesive_energy_eV_per_atom": 5.72, "band_gap_eV": 1.5, "gap_is_direct": false, "least_direct_gap_eV": 1.57, "density_g_per_cm3": 1.46, "volume_Å3_per_atom": 10.0, "magnetic_order": "none", "dimensions_of_bonding": 0, "is_polar": false, "nearest_neighbours_Å": {"C–H": 1.08, "C–N": 1.16, "C–C": 1.37}, "neighbours": {"C1, C2, C3 and C4": "1 H at 1.08 Å and 2 C at 1.37 to 1.42 Å (C–C–C 120 to 121°)", "C5, C6 and C8": "3 C at 1.41 to 1.43 Å", "C7": "1 N at 1.16 Å and 1 C at 1.42 Å (N–C–C 179°)", "H1, H2, H3 and H4": "1 C at 1.08 Å", "N": "1 C at 1.16 Å"}, "lowest_mixture_of_other_formulas": [{"formula": "C", "share_of_atoms": 0.596}, {"formula": "NH3", "space_group": "P2_13", "share_of_atoms": 0.308, "formation_energy_eV_per_atom": -0.365, "structure_is_from": "the Materials Project"}, {"formula": "CH4", "space_group": "I-43m", "share_of_atoms": 0.096, "formation_energy_eV_per_atom": -0.258, "structure_is_from": "the Materials Project"}], "energy_above_that_mixture_meV_per_atom": 248}, "measured": ["Measured at 103 K: a = 3.798 Å, b = 8.391 Å, c = 9.099 Å, α = 72.19°, β = 78.47° and γ = 89.76° (Xiao et al., Nanoscale, 2011; COD 1515707). The relaxed volume is 3.7% smaller. In the measured cell, the relaxed fractional coordinates put every atom but H within 0.06 Å of its measured place, and every H within 0.19 Å. A measured place of H is often rough, above all where it was found with X-rays, which hardly see H and put it too near the atom that it is bonded to.", "Measured: volume 10.40 Å³/atom (293 K, diffraction).", "Measured: volume 10.38 Å³/atom (103 K, diffraction)."], "notes_on_the_results": {"notes": ["DFT reaches this structure both by itself and after a learned potential has taken the relaxation's first steps. No distortion of lower symmetry was looked for, except any that an order of spins or orbitals brings, so the crystal may be unstable against one.", "The strongest bonds, judged by their lengths, form separate C₁₆H₈N₂ groups, and the shortest contact between those is H–H at 2.39 Å. Between atoms other than H it is C–C at 3.33 Å.", "No moments survive from a start with parallel spins.", "The band gap is indirect, from the zone-boundary point k = (0, 0.5, 0.5) to the zone-boundary point k = (0, 0.5, 0). The least direct gap lies at the zone-boundary point k = (0, 0.5, 0). Here k is in the reciprocal axes of the conventional cell.", "In our tests on crystals of molecules, so narrow a gap in r²SCAN+rVV10 was typically 25 to 40% narrower than HSE06's, which may itself be too narrow."]}, "run_times": {"relaxation_and_ground_state": ["The learned potential PET-MAD, first guess at the structure, which DFT may not use (26 atoms): 14 s on 4 vCPUs (Intel Xeon).", "r²SCAN+rVV10 single point, 2 runs (26 atoms, spin-polarised): 5 s (48 k-points) and 7 s (36 k-points) on 16 vCPUs.", "r²SCAN+rVV10 relaxation, 5 runs (26 atoms): from 6 s (48 k-points, 2 steps) to 12 s (36 k-points, 14 steps) on 16 vCPUs (AMD EPYC), summing to 46 s.", "r²SCAN+rVV10 single point with band energies, 3 runs (26 atoms, 48 k-points): from 5 s (bands at 67 k-points) to 16 s (bands at 140 k-points) on 16 vCPUs, summing to 27 s.", "Together these used 24 vCPU-minutes."]}}